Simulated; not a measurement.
{"material": "Re₂P on AlN(0001)", "family": "contacts to nitride semiconductors", "design": {"semiconductor": "AlN", "face": "(0001)", "contact": "Re2P"}, "name": "Re₂P on AlN(0001)", "semiconductor": "AlN", "semiconductor_face": "(0001)", "contact": "Re2P", "contact_structure": "relaxed from COD 9009204", "contact_space_group": "Pnma", "spin": "none, so any magnetic order is left out", "terminating_element": null, "segregated_element": null, "method": "Periodic cells of alternating semiconductor and contact, each with two interfaces and its own orientation of the contact, which takes the strain. The learned potential PET-MAD chose each cell's endings and arrangement. Our DFT code then relaxed all but the semiconductor's middle in r²SCAN (PAW, 480 eV). A barrier joins r²SCAN's Fermi level to the bulk's HSE06 band edges through the electrostatic potential in that middle, with spin–orbit coupling in the valence edge. It is the named face's, and the interface energy is the mean of that face's and the opposite one's. The interface energy is against the bulk semiconductor and the strained contact, whose strain energy is the learned potential's, at the chemical potentials given, which are in the middle of any range that is left free, and against the pure element for any added atoms. That with no reservoir has each cell at the potentials that favour it least, of those that the two crystals allow. A relaxation has settled once its forces are under 0.12 eV/Å and the next step promises under 0.03 eV, or once they are under 0.35 eV/Å and two steps have gained under 0.03 eV.", "check_against_measurements": {"summary": "This method failed its comparison with measurements on such contacts. Against published electron barriers of 13 contacts on GaN and AlN, it was 1.16 eV off (root mean square), though studies of n-type and p-type layers differ by more than that among themselves. Within one study, the difference between two contacts was 1.00 eV off, which is worse than the 0.42 eV of predicting none. AlGaN₂, BN, most compounds and interface energies are unchecked. That comparison came before the search was made to favour stoichiometric faces, and a rerun of most of its cases was still worse than predicting none. The calculated gaps of GaN and AlN are 3.15 and 5.61 eV, against a measured 3.43 (Liu et al., MRS Proceedings) and 6.02 (Physical Review B 82, 075208, 2010). So these values are this method's, and aren't known to be a real contact's.", "properties": {}}, "notes": ["with one cell, the barrier is that of the arrangement found, and another search could give a different one", "on this polar face the barrier is rough, as the potential's slope in the semiconductor's middle is followed in a straight line to the face", "every interface is clean and at 0 K; the search lets the outer 3 to 4 Å of each crystal mix, which for a reactive metal can take up most or all of the contact, as that may be only 11 Å thick", "the search is short and can miss the lowest arrangement, and the barriers have no image lowering or band bending", "the k-mesh is shifted to leave out the zone's centre, so states at a band's very edge aren't sampled; a negative barrier means that the Fermi level lies in the band, and its size is rough", "VASP supplied the band edges' small steps from the k-mesh to the true extrema, and the spin–orbit shift", "in choosing the cells, any more or less N than a stoichiometric face has was priced at whichever end of the semiconductor's range of chemical potentials favours it least", "the search could add or remove outer atoms, so the element that meets the contact needn't be the one that usually ends this face"], "electron_barrier_eV": 1.92, "hole_barrier_eV": 3.69, "hse06_band_gap_eV": 5.61, "interface_energy_J_per_m2": 1.85, "interface_energy_with_no_reservoir_J_per_m2": 2.29, "values_are": "means over the cells", "cells_without_a_result": 0, "barrier_standard_error_eV": 0.27, "barrier_standard_error_is": "from the 0.27 eV by which such a contact's cells usually scatter", "chemical_potentials_against_the_elements_eV": {"Al": -1.63, "N": -1.63, "Re": -0.23, "P": -0.46}, "cells": [{"contact_face": "(001)", "contact_strains_percent": [5.5, -2.7], "area_angstrom2": 33.4, "formula": "Al36N36P18Re28", "electron_barrier_eV": 1.92, "hole_barrier_eV": 3.69, "interface_energy_J_per_m2": 1.85, "rough_electron_barrier_at_the_opposite_face_eV": 2.27, "k_mesh": [6, 6, 1], "largest_force_eV_per_angstrom": 0.056, "relaxation_settled": true, "thickest_mixed_layer_angstrom": 0.0, "contact_atoms": 46, "contact_atoms_over_3.6_angstrom_from_the_semiconductors": 38, "structure_from_the_learned_potential": {"lattice_angstrom": [[6.212, 0.0, 0.0], [-3.106, 5.38, 0.0], [-1.544, 1.464, 42.273]], "species": ["P", "P", "Re", "Re", "Re", "Re", "P", "P", "N", "N", "N", "N", "Al", "Al", "Al", "Al", "N", "N", "N", "N", "Al", "Al", "Al", "Al", "N", "N", "N", "N", "Al", "Al", "Al", "Al", "N", "N", "N", "N", "Al", "Al", "Al", "Al", "N", "N", "N", "N", "Al", "Al", "Al", "Al", "N", "N", "N", "N", "Al", "Al", "Al", "Al", "N", "N", "N", "N", "Al", "Al", "Al", "Al", "N", "N", "N", "N", "Al", "Al", "Al", "Al", "N", "N", "N", "N", "Al", "Al", "Al", "Al", "P", "P", "P", "P", "Re", "Re", "Re", "Re", "P", "P", "Re", "Re", "Re", "Re", "P", "P", "Re", "Re", "Re", "Re", "P", "P", "Re", "Re", "Re", "Re", "P", "P", "Re", "Re", "Re", "Re", "P", "P", "Re", "Re", "Re", "Re"], "cartesian_positions_angstrom": [[3.104, 1.85, -14.521], [-0.0, 2.086, -13.885], [1.574, 0.472, -13.424], [4.636, 0.472, -13.424], [1.575, 3.303, -12.513], [-1.574, 3.304, -12.512], [3.105, 4.979, -11.843], [0.0, 4.916, -11.847], [1.559, 2.704, -10.344], [-1.56, 2.705, -10.344], [0.001, 5.351, -10.195], [3.106, 5.376, -10.18], [3.106, 1.834, -9.754], [-0.0, 1.852, -9.744], [1.558, 4.421, -9.592], [-1.557, 4.422, -9.593], [3.106, 1.792, -7.834], [-0.0, 1.798, -7.829], [1.554, 4.479, -7.748], [-1.555, 4.479, -7.748], [1.554, 2.673, -7.171], [4.657, 2.673, -7.171], [-0.001, 0.016, -7.16], [3.105, 0.012, -7.161], [-0.0, 0.004, -5.279], [-1.554, 2.683, -5.286], [3.106, 0.003, -5.28], [1.553, 2.683, -5.286], [1.552, 4.481, -4.675], [3.105, 1.792, -4.666], [-1.553, 4.481, -4.675], [-0.0, 1.793, -4.667], [1.553, 4.483, -2.781], [3.106, 1.793, -2.781], [-1.553, 4.483, -2.781], [0.0, 1.793, -2.781], [0.0, 0.0, -2.193], [-1.553, 2.69, -2.193], [3.106, 0.0, -2.193], [1.553, 2.69, -2.193], [0.0, 0.0, -0.294], [-1.553, 2.69, -0.294], [3.106, 0.0, -0.294], [1.553, 2.69, -0.294], [1.553, 4.483, 0.294], [3.106, 1.793, 0.294], [-1.553, 4.483, 0.294], [0.0, 1.793, 0.294], [1.553, 4.483, 2.193], [3.106, 1.793, 2.193], [-1.553, 4.483, 2.193], [0.0, 1.793, 2.193], [0.0, 0.0, 2.781], [-1.553, 2.69, 2.781], [3.106, 0.0, 2.781], [1.553, 2.69, 2.781], [0.0, 0.0, 4.701], [-1.554, 2.69, 4.689], [3.106, 0.0, 4.699], [1.554, 2.69, 4.689], [1.552, 4.478, 5.26], [3.106, 1.797, 5.257], [-1.552, 4.478, 5.26], [0.0, 1.8, 5.254], [0.001, 1.81, 7.171], [3.107, 1.8, 7.18], [-1.551, 4.474, 7.186], [1.552, 4.474, 7.187], [0.001, 0.016, 7.696], [3.106, 0.008, 7.713], [1.554, 2.681, 7.752], [4.659, 2.681, 7.753], [0.001, 0.035, 9.594], [3.107, 0.013, 9.633], [4.657, 2.676, 9.722], [1.556, 2.676, 9.722], [1.558, 4.511, 10.136], [-1.558, 4.511, 10.138], [0.0, 1.778, 10.28], [3.106, 1.765, 10.293], [1.999, 4.596, 12.426], [-1.987, 4.597, 12.428], [0.006, 1.785, 12.862], [3.112, 1.587, 12.874], [-1.594, 3.002, 14.044], [1.608, 3.002, 14.045], [4.705, 0.398, 14.531], [1.53, 0.397, 14.532], [0.01, 4.399, 15.633], [3.115, 4.394, 15.734], [3.116, 2.043, 16.107], [0.009, 2.065, 16.112], [4.671, 0.177, 17.375], [1.56, 0.178, 17.374], [1.561, 3.258, 17.785], [-1.541, 3.258, 17.785], [3.115, 1.93, 18.871], [0.01, 1.922, 18.869], [3.112, 4.622, 19.639], [0.008, 4.623, 19.634], [4.664, 0.562, 20.752], [1.56, 0.566, 20.744], [1.558, 2.882, 21.114], [-1.544, 2.88, 21.116], [3.117, 4.728, 22.41], [0.001, 4.729, 22.41], [3.112, 1.665, 22.789], [0.004, 1.664, 22.791], [1.559, 2.995, 23.88], [-1.547, 2.98, 23.9], [4.667, 0.275, 24.688], [1.562, 0.308, 24.665], [3.141, 4.339, 25.808], [-0.02, 4.339, 25.81], [3.089, 2.018, 26.09], [0.033, 2.018, 26.091], [4.668, 0.23, 27.459], [1.561, 0.206, 27.428]]}, "structure_relaxed_in_r2scan": {"lattice_angstrom": [[6.212, 0.0, 0.0], [-3.106, 5.38, 0.0], [-1.544, 1.351, 42.23]], "species": ["P", "P", "Re", "Re", "Re", "Re", "P", "P", "N", "N", "N", "N", "Al", "Al", "Al", "Al", "N", "N", "N", "N", "Al", "Al", "Al", "Al", "N", "N", "N", "N", "Al", "Al", "Al", "Al", "N", "N", "N", "N", "Al", "Al", "Al", "Al", "N", "N", "N", "N", "Al", "Al", "Al", "Al", "N", "N", "N", "N", "Al", "Al", "Al", "Al", "N", "N", "N", "N", "Al", "Al", "Al", "Al", "N", "N", "N", "N", "Al", "Al", "Al", "Al", "N", "N", "N", "N", "Al", "Al", "Al", "Al", "P", "P", "P", "P", "Re", "Re", "Re", "Re", "P", "P", "Re", "Re", "Re", "Re", "P", "P", "Re", "Re", "Re", "Re", "P", "P", "Re", "Re", "Re", "Re", "P", "P", "Re", "Re", "Re", "Re", "P", "P", "Re", "Re", "Re", "Re"], "cartesian_positions_angstrom": [[3.106, 1.916, -14.501], [-0.001, 2.138, -13.83], [1.587, 0.524, -13.432], [4.623, 0.524, -13.43], [1.592, 3.354, -12.504], [-1.592, 3.354, -12.503], [3.107, 5.029, -11.847], [-0.001, 4.946, -11.849], [1.555, 2.706, -10.282], [-1.555, 2.705, -10.281], [-0.0, 5.355, -10.165], [3.106, 5.379, -10.15], [3.106, 1.836, -9.758], [0.0, 1.851, -9.733], [1.556, 4.426, -9.597], [-1.556, 4.425, -9.598], [3.106, 1.788, -7.8], [0.0, 1.794, -7.79], [1.554, 4.48, -7.726], [-1.554, 4.48, -7.726], [1.556, 2.672, -7.18], [4.656, 2.672, -7.18], [0.0, 0.013, -7.163], [3.106, 0.011, -7.164], [-0.0, 0.003, -5.265], [-1.554, 2.684, -5.273], [3.106, 0.002, -5.266], [1.554, 2.684, -5.273], [1.553, 4.48, -4.686], [3.106, 1.792, -4.679], [-1.553, 4.48, -4.686], [-0.0, 1.793, -4.68], [1.553, 4.483, -2.781], [3.106, 1.793, -2.781], [-1.553, 4.483, -2.781], [0.0, 1.793, -2.781], [0.0, 0.0, -2.193], [-1.553, 2.69, -2.193], [3.106, 0.0, -2.193], [1.553, 2.69, -2.193], [0.0, 0.0, -0.294], [-1.553, 2.69, -0.294], [3.106, 0.0, -0.294], [1.553, 2.69, -0.294], [1.553, 4.483, 0.294], [3.106, 1.793, 0.294], [-1.553, 4.483, 0.294], [0.0, 1.793, 0.294], [1.553, 4.483, 2.193], [3.106, 1.793, 2.193], [-1.553, 4.483, 2.193], [0.0, 1.793, 2.193], [0.0, 0.0, 2.781], [-1.553, 2.69, 2.781], [3.106, 0.0, 2.781], [1.553, 2.69, 2.781], [0.001, 0.002, 4.689], [-1.553, 2.691, 4.678], [3.106, 0.001, 4.686], [1.554, 2.691, 4.678], [1.553, 4.479, 5.271], [3.106, 1.798, 5.27], [-1.551, 4.479, 5.271], [0.001, 1.802, 5.268], [0.001, 1.812, 7.168], [3.107, 1.8, 7.173], [-1.55, 4.476, 7.175], [1.552, 4.476, 7.175], [0.001, 0.016, 7.722], [3.107, 0.008, 7.743], [1.557, 2.683, 7.787], [4.657, 2.683, 7.787], [0.002, 0.034, 9.589], [3.108, 0.011, 9.636], [4.653, 2.684, 9.719], [1.563, 2.684, 9.719], [1.563, 4.517, 10.176], [-1.559, 4.517, 10.176], [0.002, 1.78, 10.318], [3.108, 1.764, 10.356], [1.985, 4.676, 12.466], [-1.982, 4.672, 12.466], [0.003, 1.858, 12.819], [3.108, 1.601, 12.858], [-1.612, 3.001, 14.03], [1.617, 3.003, 14.029], [4.671, 0.421, 14.593], [1.544, 0.423, 14.59], [0.001, 4.399, 15.655], [3.109, 4.375, 15.678], [3.106, 2.058, 16.124], [0.009, 2.08, 16.11], [4.676, 0.18, 17.396], [1.545, 0.174, 17.394], [1.553, 3.259, 17.809], [-1.546, 3.253, 17.811], [3.105, 1.903, 18.878], [0.007, 1.9, 18.877], [3.111, 4.602, 19.609], [0.003, 4.607, 19.604], [4.663, 0.538, 20.754], [1.558, 0.542, 20.751], [1.561, 2.871, 21.114], [-1.548, 2.867, 21.124], [3.118, 4.724, 22.388], [0.006, 4.72, 22.387], [3.118, 1.67, 22.764], [0.002, 1.674, 22.768], [1.563, 2.996, 23.886], [-1.55, 2.98, 23.927], [4.667, 0.273, 24.641], [1.561, 0.309, 24.628], [3.139, 4.328, 25.761], [-0.016, 4.329, 25.76], [3.067, 1.998, 26.042], [0.059, 1.998, 26.041], [4.668, 0.186, 27.418], [1.561, 0.12, 27.403]]}}], "notes_on_the_results": {"notes": ["the search could add or remove atoms at the chemical potentials given, as if from a reservoir, and the interface energy includes what that gained; had the two crystals been their only source, with pure elements left over, the same cells would give 2.29 J/m², or less if those elements reacted in turn"]}, "run_times": ["structure search with the learned potential PET-MAD (118 atoms): 608 s on 16 vCPUs (Intel Xeon).", "r²SCAN relaxation in our DFT code (118 atoms): 313 s on 16 vCPUs (Intel Xeon).", "r²SCAN single point in our DFT code (118 atoms): 606 s on 16 vCPUs (Intel Xeon)."]}